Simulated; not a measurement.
{"formula": "CaFeOSe", "space_group": "Cmc2_1", "property": "band gap and magnetic moments under pressure", "method": {"name": "r²SCAN, from cells of slightly less and more volume with the shape and atoms relaxed, at 0 K", "program": "dft", "known_error": "In our tests of r²SCAN on nine mostly stiff crystals without moments, the gap's dE/d ln V was on average 1.0 eV from the measured one and its dE/dP 7 meV per GPa, though a soft crystal's error per GPa can be many times that, and those tests say nothing of a magnet's slopes."}, "notes": ["The remaining notes are on the crystal's structure and ground state.", "r²SCAN can choose the wrong magnetic order, or give one to a crystal that really has none.", "r²SCAN puts the magnetic metals Cr, Fe and Co too low in energy beside many of their compounds, so this crystal's energy above the hull may be too high."], "caution": "Some of these results are doubtful; see the notes after them.", "values": {"gap_slope_with_pressure_meV_per_GPa": null, "gap_slope_with_log_volume_eV": null, "least_direct_gap_slope_with_log_volume_eV": 0.24, "log_moment_slope_with_log_volume": 0.13, "hydrostatic_bulk_modulus_GPa": 63.7}, "structure": {"cell": {"a": 3.907, "b": 13.053, "c": 5.897}, "sites": [["Ca", "4a", 0, 0.168, 0], ["Fe", "4a", 0, 0.4571, 0.1395], ["O", "4a", 0, 0.4253, 0.4539], ["Se", "4a", 0, 0.1532, 0.4969]], "relaxed_in": "r²SCAN", "starting_structure": "a calculated one from the Open Quantum Materials Database"}, "ground_state": {"method": "r²SCAN", "program": "dft", "energy_above_hull_meV_per_atom": 45, "band_gap_eV": 1.33, "magnetic_order": "antiferromagnetic"}, "notes_on_the_results": {"notes": ["With 2% less and more volume (steps of 0.02 in ln V), and the shape and atoms relaxed, in the same magnetic order, the pressure changes by +1.30 and −1.25 GPa, which is a bulk modulus of 63.7 GPa. Each 1% of volume changes a by 0.22%, b by 0.50% and c by 0.28%.", "The r²SCAN gap changes by 0 meV when squeezed and by −25 meV when stretched. Those make no single slope, as the bottom of the conduction bands moves to another k-point when stretched. The squeezed side alone gives a dE/d ln V of 0.01 eV and the stretched side −1.24, and neither counts as a result.", "The least direct gap changes by −2 meV when squeezed and by +7 meV when stretched, so its dE/d ln V is 0.24 eV and its dE/dP is −3.8 meV per GPa. The two sides differ, so that slope is rough.", "The integral of the spin density's size, which is 0.93 μB per atom, changes by −0.26% when squeezed and by +0.25% when stretched, so d ln m/d ln V is 0.13.", "A slope of under 1 eV in the volume is within the method's error, so even its sign is unsure.", "The remaining notes are on the crystal's structure and ground state.", "Without a U, the gap in r²SCAN of a compound with moments on an open d shell can be several times too narrow."]}, "run_times": {"this_property": ["r²SCAN relaxation in a fixed cell, 8 runs (8 atoms, 320 k-points, spin-polarised): from 19 s (1 step) to 55 s (4 steps) on 16 vCPUs (AMD EPYC), summing to 4.7 min.", "r²SCAN single point with band energies, 3 runs (8 atoms, 320 k-points, spin-polarised): from 17 s (bands at 65 k-points) to 24 s (bands at 64 k-points) on 16 vCPUs (AMD EPYC), summing to 63 s.", "Together these used 93 vCPU-minutes."]}}